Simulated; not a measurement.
{"formula": "LiInS2", "space_group": "Pna2_1", "property": "relaxed structure and ground state", "method": {"name": "PBEsol", "program": "dft", "in_general": "The crystal is relaxed with density functional theory in a plane-wave PAW code, using PBEsol, a GGA functional, with spin. DFT starts from a learned potential's guess (PET-MAD or PET-OMat) where that lies near the starting structure, and from the starting structure too where the guess goes far. A few collinear magnetic orders are tried wherever a moment survives, and the relaxation keeps the starting symmetry unless such an order lowers it. All this is at 0 K, for perfectly ordered crystals, without zero-point energy, spin–orbit coupling, a Hubbard U or long-range dispersion forces."}, "values": {"volume_Å3_per_atom": 22.47, "density_g_per_cm3": 3.43, "formation_energy_eV_per_atom": -0.946, "band_gap_eV": 2.23, "least_direct_gap_eV": 2.23, "magnetic_order": "none"}, "structure": {"cell": {"a": 6.895, "b": 8.048, "c": 6.479}, "sites": [["Li", "4a", 0.0857, 0.1236, 0], ["In", "4a", 0.0811, 0.6257, 0.0025], ["S", "4a", 0.0813, 0.6292, 0.3841], ["S", "4a", 0.0824, 0.122, 0.3742]], "relaxed_in": "PBEsol", "starting_structure": "a measured one from the Crystallography Open Database", "before_relaxation": {"space_group": "Pna2_1", "cell": {"a": 6.887, "b": 8.05, "c": 6.474}, "sites": [["Li", "4a", 0.0912, 0.1121, 0], ["In", "4a", 0.0805, 0.6256, 0.0119], ["S", "4a", 0.0802, 0.6296, 0.3923], ["S", "4a", 0.0842, 0.1263, 0.3862]]}}, "measured": ["Measured at an unlisted temperature: a = 6.887 Å, b = 8.050 Å and c = 6.474 Å (Doklady Akademii Nauk SSSR 280, 398, 1985; COD 1508502). The relaxed volume is 0.2% larger. In the measured cell, the relaxed fractional coordinates put every atom within 0.12 Å of its measured place."], "notes_on_the_results": {"notes": ["Relaxed LiInS₂: space group Pna2_1, 16 atoms in the primitive cell, 22.47 Å³ per atom, 3.43 g/cm³", "Neighbours: Li has 4 S (3 at 2.42 and 1 at 2.43 Å) [LiS₄ tetrahedron]. In has 4 S (2 at 2.46 and 2 at 2.47 Å) [InS₄ tetrahedron]. S1 has 2 Li at 2.42 Å and 2 In at 2.46 and 2.47 Å. S2 has 2 Li at 2.42 and 2.43 Å and 2 In at 2.46 and 2.47 Å. The shortest Li–In distance is 3.96 Å, In–In 3.98 Å and Li–Li 3.98 Å.", "Formation energy: −0.946 eV per atom, from bcc Li (space group Im-3m), tetragonal In (space group I4/mmm) and orthorhombic S₈ (space group Fddd).", "Magnetism: no moments survive from a start with parallel spins.", "Band gap (PBEsol): 2.23 eV, direct, at Γ."]}, "run_times": {"this_calculation": ["PBEsol single point, 2 runs (16 atoms): 11 s (120 k-points) and 30 s (36 k-points, spin-polarised) on 4 vCPUs.", "PBEsol relaxation (16 atoms, 36 k-points, 5 steps): 35 s on 4 vCPUs (Intel Xeon).", "PBEsol single point with band energies (16 atoms, 36 k-points, bands at 66 k-points): 15 s on 16 vCPUs (AMD EPYC).", "PBEsol single point with band energies (16 atoms, 36 k-points, bands at 4 k-points): 20 s on 4 vCPUs (Intel Xeon).", "Together these used 10 vCPU-minutes."]}}